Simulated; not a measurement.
{"formula": "Sn0.5Ge0.5O2", "space_group": "P4_2/mnm", "property": "random alloy", "of": {"alloy": "Sn1-xGexO2", "x": 0.5}, "method": {"name": "r²SCAN on a special quasirandom cell of 126 atoms, at 0 K and without the entropy of mixing; the gap is HSE06's without spin–orbit coupling, self-consistent on one k-point, plus what a dense mesh adds in the end members, and with degenerate band edges averaged", "program": "The DFT code, and icet 4.0 for the arrangement", "known_error": "In our tests on 31 oxides and halides of Zn, Cd, Ga, In, Ge, Sn or Sb, HSE06's gap was nearly always narrower than the measured one, by 0.55 eV on average; in 15 alloys, mostly of tetrahedral semiconductors, its bowing was 0.2 eV off on average."}, "notes": ["The distances are means over each shared site's 6 nearest atoms.", "Our list of phases has no other structure of this formula, so none was compared."], "structure": {"cell": {"a": 4.588, "c": 3.04}, "sites": [[{"Sn": 0.5, "Ge": 0.5}, "2a", 0, 0, 0], ["O", "4f", 0.3058, 0.3058, 0]], "relaxed_in": "r²SCAN", "starting_structure": "one between the relaxed SnO2 and GeO2, both begun in the structure of SnO2, which is a measured one from the Crystallography Open Database"}, "values": {"band_gap_eV": 3.02, "band_gap_with_spin_orbit_eV": 3.02, "gap_type": "direct", "valence_top_at": "Γ", "conduction_bottom_at": "Γ", "bowing_at_this_x_eV": 1.09, "end_members_gaps_in_this_structure_eV": {"SnO2": 2.84, "GeO2": 3.74}, "mixing_energy_meV_per_atom": 43.9, "interaction_parameter_eV_per_shared_site": 0.527, "formation_energy_eV_per_atom": -1.8, "density_g_per_cm3": 6.63, "volume_Å3_per_atom": 10.66, "volume_above_vegards_law_percent": 0.3, "mean_nearest_neighbour_distances_Å": {"Sn–O": 2.04, "Ge–O": 1.92}}, "ground_state": {"method": "r²SCAN", "program": "dft", "energy_above_hull_meV_per_atom": 44}, "notes_on_the_results": {"notes": ["The structure is the supercell's average, in SnO2's symmetry, and the atoms lie up to 0.21 Å from its sites. A learned potential took the relaxation's first steps, and DFT finished it.", "The formation energy is relative to diamond Ge, grey Sn and O₂ molecules."]}, "run_times": {"this_property": ["r²SCAN single point, 7 runs (6 atoms): from 2 s (72 k-points) to 7 s (160 k-points, spin-polarised) on 4 vCPUs, summing to 30 s.", "r²SCAN relaxation, 2 runs (6 atoms, 4 steps): 6 s (175 k-points) and 8 s (160 k-points) on 4 vCPUs.", "r²SCAN relaxation (126 atoms, 2×2×2 k-mesh, 5 steps): 9.8 min on 16 vCPUs (AMD EPYC).", "r²SCAN single point with band energies, 6 runs (6 atoms): from 2 s (160 k-points, bands at 3 k-points) to 4 s (175 k-points, bands at 93 k-points) on 4 vCPUs, summing to 16 s.", "r²SCAN single point with band energies (126 atoms, 1 k-point, bands at 1 k-point): 72 s on 16 vCPUs (Intel Xeon).", "r²SCAN+SOC single point with band energies, 3 runs (6 atoms): from 9 s (21 k-points, bands at 1 k-point) to 10 s (72 k-points, bands at 9 k-points) on 4 vCPUs, summing to 28 s.", "The learned potential PET-MAD, first guess at the structure, which DFT may not use (6 atoms): 22 s on 4 vCPUs (Intel Xeon).", "The learned potential PET-MAD, relaxations of the shaken end members, with the choice of their supercell (126 atoms): 35 s on 4 vCPUs (Intel Xeon).", "HSE06 single point with band energies, 4 runs (6 atoms, bands at 1 k-point): from 12 s (200 k-points) to 17 s (175 k-points) on 16 vCPUs (AMD EPYC), summing to 57 s.", "icet and the learned potential PET-MAD, search for a special quasirandom structure, and its relaxation to start DFT from (126 atoms): 40 s on 4 vCPUs (Intel Xeon).", "HSE06 single point with unfolded bands (126 atoms, 1 k-point, bands at 1 k-point): 14 min on 16 vCPUs (AMD EPYC).", "Together these used 7.0 vCPU-hours.", "Of these, the runs added for a random alloy's supercell used 7.0 vCPU-hours.", "Its runs, timed or not, include those on its pure end members."]}}